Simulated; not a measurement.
{"formula": "Ag2TeSeS2", "space_group": "Cc", "property": "Bader charges", "method": {"name": "r²SCAN+rVV10, with Bader's analysis of the density", "program": "our DFT code", "known_error": "In our tests on over 100 crystals, our DFT code's and VASP's mean charges of an element differed by 0.01 e in the median, and by about 0.3 e at most, in perchlorates, where our DFT code's match a calculation with all the electrons."}, "notes": ["A Bader charge is not an oxidation state: in a salt it's usually smaller, and in an alloy it also counts how the atoms share the space.", "Our own script averages the atoms' charges, and gives any maximum of the density on a bond between two like atoms of a non-metal or metalloid to those atoms.", "The values leave out spin–orbit coupling.", "The remaining notes are on the crystal's structure and ground state.", "r²SCAN+rVV10 puts Cu's and Ag's filled d levels too high, so such a compound's gap is typically 0.6 to 1.1 eV too narrow, and can close."], "values": {"mean_charges_e": {"Ag": 0.42, "Te": 1.06, "Se": -0.52, "S": -0.69}, "mean_basin_volumes_Å3": {"Ag": 21.0, "Te": 23.2, "Se": 27.7, "S": 23.8}}, "structure": {"cell": {"a": 6.896, "b": 11.611, "c": 7.983, "beta": 118.52}, "sites": [["Ag", "4a", 0, 0.0183, 0], ["Ag", "4a", 0.049, 0.2982, 0.5391], ["Te", "4a", 0.0299, 0.3433, 0.0321], ["Se", "4a", 0.4427, 0.019, 0.1672], ["S", "4a", 0.4239, 0.3709, 0.1944], ["S", "4a", 0.486, 0.3003, 0.7294]], "relaxed_in": "r²SCAN+rVV10", "starting_structure": "a calculated one from the Open Quantum Materials Database"}, "ground_state": {"method": "r²SCAN+rVV10", "program": "our DFT code", "energy_above_hull_meV_per_atom": 16, "magnetic_order": "none"}, "notes_on_the_results": {"notes": ["The remaining notes are on the crystal's structure and ground state.", "Another structure of this formula, one from OQMD in space group Cc too but with its atoms arranged differently, lies 12 meV per atom below the crystal."]}, "run_times": {"this_property": ["Our DFT code, r²SCAN+rVV10 single point with Bader charges (12 atoms, 160 k-points): 19 s on 16 vCPUs (AMD EPYC)."]}}